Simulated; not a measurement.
{"formula": "C17H15N2O3P", "space_group": "P-1", "property": "spin–orbit splittings at the band edges", "method": {"name": "r²SCAN with spin–orbit coupling", "program": "dft", "known_error": "In our tests on 11 semiconductors with no atom heavier than tellurium, r²SCAN's split-off energies were typically 5% under the measured ones (in Carrier and Wei, arXiv:cond-mat/0403409), while its gaps are usually too narrow, and its spin splittings have had only one test against measurement (Sakano et al., arXiv:1205.3005)."}, "notes": ["The bands, and so the gap, were made self-consistent with spin–orbit coupling, with no atom moved.", "The crystal has an inversion, which with time reversal keeps every level twofold, so no band's spins are split.", "Coordinates of k are in the reciprocal axes of the conventional cell.", "The remaining notes are on the crystal's structure and ground state.", "In a crystal of molecules, the gap in r²SCAN+rVV10 was typically 35 to 45% narrower than by G₀W₀ in our tests."], "values": {"r²SCAN_gap_without_the_coupling_eV": 3.56, "r²SCAN_gap_with_the_coupling_eV": 3.56, "valence_top_at": "near k = (0.08, −0.33, 0.25)", "conduction_bottom_at": "near k = (0.04, 0.29, −0.17)", "valence_spin_splitting_meV": 0, "valence_spin_splitting_coefficient_α_eV_Å": 0, "conduction_spin_splitting_meV": 0, "conduction_spin_splitting_coefficient_α_eV_Å": 0}, "structure": {"cell": {"a": 8.053, "b": 8.653, "c": 11.001, "alpha": 78.79, "beta": 84.88, "gamma": 74.46}, "sites": [["C", "2i", 0.015, 0.1553, 0.1095], ["C", "2i", 0.0409, 0.69, 0.9621], ["C", "2i", 0.0795, 0.4637, 0.7091], ["C", "2i", 0.1058, 0.9268, 0.8309], ["C", "2i", 0.1182, 0.5861, 0.6224], ["C", "2i", 0.2161, 0.6141, 0.9705], ["C", "2i", 0.2287, 0.9774, 0.3932], ["C", "2i", 0.239, 0.9946, 0.515], ["C", "2i", 0.2668, 0.0945, 0.2957], ["C", "2i", 0.2808, 0.8521, 0.8415], ["C", "2i", 0.2858, 0.1284, 0.5403], ["C", "2i", 0.2992, 0.5622, 0.6228], ["C", "2i", 0.3121, 0.2294, 0.3216], ["C", "2i", 0.3213, 0.2463, 0.4436], ["C", "2i", 0.3357, 0.6947, 0.9088], ["C", "2i", 0.3593, 0.4269, 0.7098], ["C", "2i", 0.4639, 0.658, 0.2564], ["H", "2i", 0.0391, 0.5708, 0.2611], ["H", "2i", 0.0278, 0.68, 0.5644], ["H", "2i", 0.0548, 0.3694, 0.9897], ["H", "2i", 0.0627, 0.0479, 0.7762], ["H", "2i", 0.1939, 0.8723, 0.3734], ["H", "2i", 0.2104, 0.9034, 0.5904], ["H", "2i", 0.2306, 0.8511, 0.0684], ["H", "2i", 0.2586, 0.4918, 0.0236], ["H", "2i", 0.2944, 0.1416, 0.6354], ["H", "2i", 0.3387, 0.3225, 0.2468], ["H", "2i", 0.3758, 0.9152, 0.7974], ["H", "2i", 0.377, 0.6332, 0.5647], ["H", "2i", 0.352, 0.3538, 0.4618], ["H", "2i", 0.4726, 0.6381, 0.9154], ["H", "2i", 0.4554, 0.1941, 0.8994], ["P", "2i", 0.2414, 0.0849, 0.137], ["O", "2i", 0.2248, 0.3653, 0.7635], ["O", "2i", 0.3426, 0.184, 0.0505], ["O", "2i", 0.3408, 0.6112, 0.31], ["N", "2i", 0.2816, 0.8863, 0.1364], ["N", "2i", 0.4477, 0.7941, 0.1665]], "relaxed_in": "r²SCAN+rVV10", "starting_structure": "a measured one from the Crystallography Open Database"}, "ground_state": {"method": "r²SCAN+rVV10", "program": "dft", "energy_above_hull_meV_per_atom": 277, "magnetic_order": "none"}, "notes_on_the_results": {"notes": ["Without the coupling, neither edge is a threefold level that lies clear of the other bands, so no split-off energy is given."]}, "run_times": {"this_property": ["r²SCAN single point, 2 runs (76 atoms): 9 s (18 k-points) and 23 s (60 k-points) on 16 vCPUs (AMD EPYC).", "r²SCAN single point with band energies, 3 runs (76 atoms, 18 k-points): from 25 s (bands at 39 k-points) to 38 s (bands at 95 k-points) on 16 vCPUs, summing to 88 s.", "r²SCAN+SOC single point with band energies (76 atoms, 18 k-points, with a search for the band edges over many further k-points): 31 s on 16 vCPUs (AMD EPYC).", "Together these used 40 vCPU-minutes."]}}